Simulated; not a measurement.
{"formula": "La2MgCu3Ge4", "space_group": "P-4m2", "property": "electric field gradients and quadrupole couplings", "method": {"name": "r²SCAN", "program": "dft", "known_error": "In our tests on 74 crystals, 83 quadrupole couplings of various elements lay typically 10% from the measured ones, and within 25% four times in five, though small ones can be far off."}, "notes": ["The gradients are for atoms at rest. Vzz is the tensor's principal value of largest size. A coupling is the size of eQVzz/h, for the isotope's tabulated quadrupole moment Q (Stone, IAEA, INDC(NDS)-0833, 2021). A site's number counts its element's sites in the structure's order."], "caution": "Some of these results are doubtful; see the notes after them.", "values": {"sites": {"La": {"Vzz_1e21_V_per_m2": 6.47, "asymmetry": 0.05, "isotope": "139La", "quadrupole_coupling_size_MHz": 32.2, "highest_NQR_line_MHz": 6.9}, "Mg": {"Vzz_1e21_V_per_m2": -0.63, "asymmetry": 0.0, "isotope": "25Mg", "quadrupole_coupling_size_MHz": 3.03, "highest_NQR_line_MHz": 0.909}, "Cu1": {"Vzz_1e21_V_per_m2": -0.4, "asymmetry": 0.0, "Vzz_axis": "along c", "isotope": "63Cu", "quadrupole_coupling_size_MHz": 2.13, "highest_NQR_line_MHz": 1.06}, "Cu2": {"Vzz_1e21_V_per_m2": -0.46, "asymmetry": 0.65, "Vzz_axis": "along c (towards a neighbouring Ge)", "isotope": "63Cu", "quadrupole_coupling_size_MHz": 2.46, "highest_NQR_line_MHz": 1.31}, "Ge1": {"Vzz_1e21_V_per_m2": -13.2, "asymmetry": 0.0, "isotope": "73Ge", "quadrupole_coupling_size_MHz": 62.6, "highest_NQR_line_MHz": 10.4}, "Ge2": {"Vzz_1e21_V_per_m2": -13.7, "asymmetry": 0.0, "isotope": "73Ge", "quadrupole_coupling_size_MHz": 65.1, "highest_NQR_line_MHz": 10.9}, "Ge3": {"Vzz_1e21_V_per_m2": -4.59, "asymmetry": 0.1, "isotope": "73Ge", "quadrupole_coupling_size_MHz": 21.8, "highest_NQR_line_MHz": 3.62}}}, "structure": {"cell": {"a": 4.281, "c": 10.405}, "sites": [["La", "2g", 0, 0.5, 0.2607], ["Mg", "1a", 0, 0, 0], ["Cu", "1b", 0.5, 0.5, 0], ["Cu", "2g", 0, 0.5, 0.6203], ["Ge", "1c", 0.5, 0.5, 0.5], ["Ge", "1d", 0, 0, 0.5], ["Ge", "2g", 0, 0.5, 0.854]], "relaxed_in": "r²SCAN", "starting_structure": "a calculated one from the Alexandria database"}, "ground_state": {"method": "r²SCAN", "program": "dft", "energy_above_hull_meV_per_atom": 32, "magnetic_order": "none"}, "notes_on_the_results": {"notes": ["At Cu2, a coarser mesh of k-points changes the gradient by 9%.", "By Löwdin's projections, Cu1's d orbitals hold 9.73 electrons, and dxy + dx²−y² − (dxz + dyz)/2 − dz² is +0.02, with z along the axis of Vzz; Cu2's d orbitals hold 9.67 electrons, and dxy + dx²−y² − (dxz + dyz)/2 − dz² is 0.00, with z along the axis of Vzz. These counts move charge from anions to cations, so they compare only between sites with like neighbours, and to about 0.03 electron. A positive imbalance makes Vzz more positive, but uneven p orbitals, which aren't counted, often outweigh it.", "At La, Mg, Ge1, Ge2 and Ge3, a coarser mesh of k-points may change the gradient by up to a quarter, or by 0.04 × 10²¹ V/m² where it is small."]}, "run_times": {"this_property": ["r²SCAN single point with electric field gradients (10 atoms, 2,048 k-points): 37 s on 16 vCPUs (AMD EPYC).", "r²SCAN single point with electric field gradients (10 atoms, 968 k-points): 2.0 min on 4 vCPUs (Intel Xeon).", "r²SCAN single point (10 atoms, 486 k-points): 49 s on 4 vCPUs (AMD EPYC).", "Together these used 21 vCPU-minutes."]}}